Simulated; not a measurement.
{"property": "core-level binding energies and their shifts (XPS)", "surface": "aminated monoclinic HfO₂(001), with 3.8 bridging NH₂ and 3.8 bridging OH per nm²", "species": "NF3 (nitrogen trifluoride), after a reaction on the surface. It is split into F2N (bonded to the surface's N) and F (bonded to the surface's Hf). Within the adsorbate 1 F–N bond opened. Within the slab 1 Hf–N bond opened.", "structure_from": "r²SCAN+rVV10 in our DFT code relaxed it, after a search with a learned potential. That search was for the whole adsorbate and met this product on the way, so other products may lie lower, and the barrier to it wasn't calculated. In that functional it lies at -2.80 eV from the clean slab and the free adsorbate.", "series": ["Core levels of the products of the adsorption of fluorinating gases on aminated monoclinic HfO₂(001), with 3.8 bridging NH₂ and 3.8 bridging OH per nm², changing the gas", "Core levels of the products of the adsorption of the compounds MF3 on aminated monoclinic HfO₂(001), with 3.8 bridging NH₂ and 3.8 bridging OH per nm², changing the central atom M", "Core levels of the products of the adsorption of NF3 on monoclinic HfO₂(001), changing how the surface is ended"], "slab": "The slab was cut from the bulk crystal, with 4 trilayers, of which the lowest is held. NH₃ was split on it, at places that were sought with the learned potential PET-MAD and ranked in r²SCAN+rVV10. Its back has the same ending, which is held too. Here its cell has 24 H, 9 N, 64 O, 32 Hf and 3 F in all, on 1.06 nm², which makes 0.95 of the added species per nm². The clean face is metastable, as a rearranged form of a slab of 128 atoms lies about 0.5 eV lower in r²SCAN+rVV10.", "definition": "A binding energy is the energy that takes one electron out of that atom's core shell, with the other electrons relaxed and the nuclei held, as in the main line of an X-ray photoelectron spectrum (XPS). It counts from the clean face's vacuum level, with the substrate's own lines held where they are on the clean face, as spectra are aligned in practice. A measured spectrum counts from the sample's Fermi level, and so lies several eV lower, so it's the distances between the lines here, the substrate's included, that compare with one. A shift is this line less the other, so that a positive one is a higher binding energy. Its initial-state part is the change in the depth of the shell's Kohn–Sham level without a hole, and its final-state part is the rest, which is negative where the hole is better screened. Satellites, multiplets and vibrations are left out.", "method": "Plane-wave PAW DFT in VASP 6.6.1, in r²SCAN, HSE06 and PBEsol, all on that one structure, with a cutoff of 450 eV, real-space projectors, Gaussian smearing of 0.05 eV, the Γ point, and the Coulomb kernel cut off across the vacuum. The PAW files are H, N_GW, O, Hf_sv_GW and F. Each energy is the difference of two self-consistent total energies, with and without the hole (ΔSCF). The hole is spherical and has no spin, and the rest of the core is frozen. The runs have no spin. The electron leaves the slab. Our own classical correction turns the thin slab, with a hole in every cell, into a thick solid with one hole. It treats the hole as a charge in a layered dielectric (after Komsa and Pasquarello, Phys. Rev. Lett. 110, 095505, 2013), whose permittivity is the slab's own answer to a field in r²SCAN. With a hole the bands' fillings are held, with few or no empty bands, so VASP's warnings of too few bands and of their order are expected. The energy is minimised until a step gains under 3 meV, or for at most 16 steps (twice, if those still gain over 30), in PBEsol from the ground state's orbitals, and then in each other functional from the last one's. That aims at the state which grows out of the ground state, though where the hole pulls an empty level down, electrons can drift into it. Charges are Bader's, from critic2, and count the hole's own. They're only a rough guide to a shift, since a hole makes its atom's basin swell, and the border between two atoms of one element moves easily. So a species' gain of Bader electrons overstates what the hole draws from the slab, most of all where its atom is bonded to the surface. A bond here is a distance within about 0.4 Å of the sum of two covalent radii.", "scale": "The calculation gives only differences, so each functional is made to match one measured line of each element, which no shift depends on: F 1s at 694.31 eV in HF gas (as given by Beach, 1985); N 1s at 405.52 eV in NH3 gas (as given by Jana and Herbert, 2023); Hf 4f7/2 at 14.2 eV from the Fermi level in hafnium (as given by the X-Ray Data Booklet), with HSE06 made to match r²SCAN on HfCl4 gas instead; O 1s at 539.9 eV in H2O gas (as given by Ozaki et al., 2016). ", "known_errors": "Our lab check was on OH, water and small molecules on oxides, half of them on TiO₂. r²SCAN missed 14 measured shifts between two lines of one element in one sample by 0.30 eV on average, or 11% of their mean size (HSE06 by 0.31 eV and PBEsol by 0.29 eV), and by 1.1 at most, and had the right sign in 14 of the 14 of 0.2 eV or more. It missed 4 distances between lines of unlike elements by 0.34 eV on average, or 0.16% (HSE06 by 0.26 eV and PBEsol by 0.53 eV), and by 0.5 at most. That met our own marks. It had no case like this one, with such a species on this sort of substrate, so these values' errors may be larger. A transition metal's own line in a compound is less sure: r²SCAN missed 6 measured shifts of Ti, Cr, Fe and Co between gases by 0.45 eV on average, or 18% (HSE06 by 0.30 eV). The scale of Hf is set in a metallic crystal, and carries over to other materials less well. On such scales r²SCAN's binding energies of gases were off from measurements by -0.1 to +0.1 eV for Sn, -1.2 to -0.3 eV for Ti, -1.1 to -0.3 eV for Cr, +0.3 to +0.4 eV for Fe and +0.2 to +0.9 eV for Co (at most 0.3%), and no other element was tested. A distance between such a line and another element's has that error too, and shifts between like compounds should be surer. On the molecules by which we chose the PAW files, r²SCAN's shifts differed on average from those of all-electron PySCF, whose whole core relaxes, by 0.03 eV for F (3%; 8 molecules; 0.01 eV in the final-state part alone), 0.04 eV for N (1%; 8 molecules; 0.02 eV in the final-state part alone), 0.04 eV for Hf (2%; 3 molecules; 0.25 eV in the final-state part alone) and 0.03 eV for O (2%; 8 molecules; 0.05 eV in the final-state part alone). In tests on a few insulators and semiconductors, a line moved by 0.03 eV on average and 0.16 at most with the holes twice as far apart, at the same coverage (21 holes, in PBEsol); by 0.03 eV on average and 0.10 at most with a thicker slab (9 holes, in PBEsol); by 0.01 eV on average and 0.08 at most with a finer k-mesh (15 holes, in PBEsol); by 0.03 eV on average and 0.13 at most with a cutoff of 600 eV and exact projectors (9 holes, in r²SCAN). Between our thin slabs of one compound, the distance of the substrate's own lines from each other varies by up to about 0.4 eV (0.7 in SrTiO₃). No shift of a surface species from a free molecule was checked against measurements, and such a one also has the error of the face's vacuum level. The lines are for this coverage, and include the field of the species in the other cells. In three PBEsol tests outside metals, a quarter of the coverage moved a line by 0.14 to 0.37 eV, or 14 to 27% of the species' change to the vacuum level. A line also depends on its structure: bonds 0.02 Å shorter moved one molecule's Hf 4f by 0.22 eV.", "substrate": {"about": "Its own lines are of a hole on one atom near the clean slab's middle, which is only 5 Å under its outermost atoms, moved by their initial-state shifts to the mean of that element's atoms there.", "binding_energy_eV": {"Hf 4f7/2": {"r²SCAN": 20.8, "HSE06": 20.77, "PBEsol": 20.41}, "O 1s": {"r²SCAN": 534.71, "HSE06": 534.7, "PBEsol": 534.81}}, "standard_deviation_of_those_atoms'_levels_in_r²SCAN_eV": {"Hf": 0.02, "O": 0.16}, "electronic_permittivity_in_the_slab's_middle_in_r²SCAN": 4.3, "change_of_the_vacuum_level_from_the_clean_face's_in_r²SCAN_eV": 0.46}, "lines": [{"line": "F 1s", "atom": "F1", "which_is": "F, bonded to 2 Hf of the surface", "atoms_like_it_with_itself": 1, "bond_lengths_ang": {"surface Hf": [2.1, 2.17]}, "height_over_the_clean_face's_outermost_heavy_atom_ang": -0.2, "binding_energy_eV": {"r²SCAN": 689.27, "HSE06": 689.19, "PBEsol": 689.23}, "shifts": [{"from": "free NF3's F bonded to N", "eV": {"r²SCAN": -5.53, "HSE06": -5.67, "PBEsol": -5.55}, "initial-state_part_in_r²SCAN_eV": -3.66, "final-state_part_in_r²SCAN_eV": -1.87}], "in_r²SCAN": {"bader_charge_without_and_with_the_hole_e": [-0.76, -0.01], "species'_gain_of_bader_electrons_with_the_hole": 0.21, "correction_for_the_hole's_images_already_included_eV": 3.1}}, {"line": "N 1s", "atom": "N2", "which_is": "N in F2N, bonded to 2 F, and to N of the surface", "atoms_like_it_with_itself": 1, "bond_lengths_ang": {"F": [1.39, 1.44], "surface N": [1.39]}, "height_over_the_clean_face's_outermost_heavy_atom_ang": 2.1, "rerun": "So r²SCAN and HSE06 were run again from r²SCAN's own ground state, which stops sooner, with less of that transfer, and those are the values here. Where a transfer is real, the first value may be the better one. PBEsol's correction for the images takes the new dipole too. At first r²SCAN gave 409.38 eV.", "doubt": "Its energy was slow to settle, probably as electrons drifted into a level that the hole pulls down. So every functional's value may include some or all of that transfer, and a measured line may be split, or lie higher. ", "binding_energy_eV": {"r²SCAN": 409.94, "HSE06": 410.37, "PBEsol": 409.52}, "shifts": [{"from": "free NF3's N bonded to 3 F", "eV": {"r²SCAN": -4.27, "HSE06": -4.15, "PBEsol": -4.61}, "initial-state_part_in_r²SCAN_eV": -2.17, "final-state_part_in_r²SCAN_eV": -2.1}], "in_r²SCAN": {"bader_charge_without_and_with_the_hole_e": [0.57, 0.3], "species'_gain_of_bader_electrons_with_the_hole": 0.7, "correction_for_the_hole's_images_already_included_eV": 3.46}}, {"line": "F 1s", "atom": "F3", "which_is": "F in F2N, bonded to N", "atoms_like_it_with_itself": 1, "bond_lengths_ang": {"N": [1.44]}, "height_over_the_clean_face's_outermost_heavy_atom_ang": 3.3, "doubt": "Its energy was slow to settle, probably as electrons drifted into a level that the hole pulls down. So every functional's value may include some or all of that transfer, and a measured line may be split, or lie higher. ", "binding_energy_eV": {"r²SCAN": 691.2, "HSE06": 691.34, "PBEsol": 691.16}, "shifts": [{"from": "free NF3's F bonded to N", "eV": {"r²SCAN": -3.6, "HSE06": -3.51, "PBEsol": -3.61}, "initial-state_part_in_r²SCAN_eV": -1.53, "final-state_part_in_r²SCAN_eV": -2.07}], "in_r²SCAN": {"bader_charge_without_and_with_the_hole_e": [-0.36, 0.16], "species'_gain_of_bader_electrons_with_the_hole": 0.41, "correction_for_the_hole's_images_already_included_eV": 3.59}}, {"line": "F 1s", "atom": "F4", "which_is": "F in F2N, bonded to N", "atoms_like_it_with_itself": 1, "bond_lengths_ang": {"N": [1.39]}, "height_over_the_clean_face's_outermost_heavy_atom_ang": 1.8, "doubt": "Its energy was slow to settle, probably as electrons drifted into a level that the hole pulls down. So every functional's value may include some or all of that transfer, and a measured line may be split, or lie higher. ", "binding_energy_eV": {"r²SCAN": 692.25, "HSE06": 692.35, "PBEsol": 692.19}, "shifts": [{"from": "free NF3's F bonded to N", "eV": {"r²SCAN": -2.54, "HSE06": -2.5, "PBEsol": -2.58}, "initial-state_part_in_r²SCAN_eV": -0.95, "final-state_part_in_r²SCAN_eV": -1.59}], "in_r²SCAN": {"bader_charge_without_and_with_the_hole_e": [-0.34, 0.19], "species'_gain_of_bader_electrons_with_the_hole": 0.33, "correction_for_the_hole's_images_already_included_eV": 3.53}}, {"line": "Hf 4f7/2", "atom": "Hf5", "which_is": "surface Hf bonded to 6 O, and to F of the species", "atoms_like_it_with_itself": 1, "bond_lengths_ang": {"O": [2.01, 2.04, 2.15, 2.2, 2.21, 2.26], "species F": [2.17]}, "height_over_the_clean_face's_outermost_heavy_atom_ang": -1.6, "binding_energy_eV": {"r²SCAN": 21.02, "HSE06": 21.0, "PBEsol": 20.62}, "shifts": [{"from": "the substrate's own line", "eV": {"r²SCAN": 0.22, "HSE06": 0.23, "PBEsol": 0.21}, "initial-state_part_in_r²SCAN_eV": 0.02, "final-state_part_in_r²SCAN_eV": 0.2}], "in_r²SCAN": {"bader_charge_without_and_with_the_hole_e": [2.66, 2.81], "correction_for_the_hole's_images_already_included_eV": 2.96}}, {"line": "N 1s", "atom": "N6", "which_is": "surface N bonded to 2 H and Hf, and to N of the species", "atoms_like_it_with_itself": 1, "bond_lengths_ang": {"H": [1.02, 1.03], "Hf": [2.54], "species N": [1.39]}, "height_over_the_clean_face's_outermost_heavy_atom_ang": 1.1, "binding_energy_eV": {"r²SCAN": 406.17, "HSE06": 406.25, "PBEsol": 406.07}, "in_r²SCAN": {"bader_charge_without_and_with_the_hole_e": [-0.81, -0.95], "correction_for_the_hole's_images_already_included_eV": 3.44}}, {"line": "Hf 4f7/2", "atom": "Hf7", "which_is": "surface Hf bonded to 5 O and N, and to F of the species", "atoms_like_it_with_itself": 1, "bond_lengths_ang": {"O": [2.0, 2.06, 2.08, 2.14, 2.2], "N": [2.54], "species F": [2.1]}, "height_over_the_clean_face's_outermost_heavy_atom_ang": -1.3, "binding_energy_eV": {"r²SCAN": 20.92, "HSE06": 20.9, "PBEsol": 20.53}, "shifts": [{"from": "the substrate's own line", "eV": {"r²SCAN": 0.12, "HSE06": 0.13, "PBEsol": 0.12}, "initial-state_part_in_r²SCAN_eV": -0.08, "final-state_part_in_r²SCAN_eV": 0.2}], "in_r²SCAN": {"bader_charge_without_and_with_the_hole_e": [2.63, 2.78], "correction_for_the_hole's_images_already_included_eV": 3.01}}], "agreement_of_the_functionals": {"shifts_whose_sign_they_agree_on": 6, "shifts_whose_sign_they_disagree_on": 0, "their_mean_span": "0.14 eV, or 5% of the shifts' mean size"}, "clean_face's_top_atoms'_binding_energies_in_r²SCAN_eV": ["N bonded to 2 H and 2 Hf, 0.0 Å deep: 402.16", "Hf bonded to 5 O and N, 1.3 Å deep: 20.60", "Hf bonded to 6 O and N, 1.6 Å deep: 20.81"], "structure": {"about": "In Å, with z along the outward normal. The atoms with lines are numbered, and the rest of the species and the slab's nearest atoms follow.", "cell_ang": [[10.179, 0.0, 0.0], [0.0, 10.368, 0.0], [0.0, 0.0, 25.0]], "atoms": ["F1 0.00 0.00 0.00", "N2 1.43 1.26 2.27", "F3 1.99 1.89 3.44", "F4 2.42 0.30 2.02", "Hf5 -1.28 -1.04 -1.41", "N6 1.60 2.18 1.25", "Hf7 0.80 1.61 -1.09", "H 0.86 2.87 1.39", "H 2.54 2.58 1.26", "O -0.70 2.59 -0.22", "O -0.64 -2.54 -0.23", "O -3.06 -2.01 -1.64", "O 1.99 3.20 -1.59", "O 0.25 0.15 -2.47", "O 2.68 0.62 -0.85", "O -2.44 0.62 -0.66", "O -2.05 -0.35 -3.34", "O -0.23 2.66 -2.73", "O -0.25 -2.52 -2.76", "H -1.82 1.31 -0.31", "H 4.55 0.28 0.99", "H 3.28 1.32 -0.49", "H 0.82 -5.74 0.45", "H -1.80 6.55 -0.36", "O 4.41 2.59 -0.22", "N 5.09 0.00 0.18", "Hf 0.79 -3.56 -1.14", "Hf -1.28 4.13 -1.37", "O 2.03 -2.02 -1.66", "Hf -3.75 -1.41 -3.66", "Hf 1.33 3.78 -3.64"]}, "run_times": ["the ground state of a slab in VASP, in PBEsol and then r²SCAN and then HSE06, with its answer to a field (132 atoms): 2,865 s on 16 vCPUs (AMD EPYC).", "a core hole of a slab in VASP, in PBEsol and then r²SCAN and then HSE06, 7 runs (132 atoms): 1,219 to 1,986 s each on 16 vCPUs (AMD EPYC, Intel Xeon).", "a core hole of a slab in VASP, in r²SCAN and then HSE06 (132 atoms): 2,099 s on 16 vCPUs (AMD EPYC)."]}